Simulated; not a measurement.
{"material": "amorphous SiO₂/largely crystalline HfO₂ with an oxide layer of 75% W and 25% Y", "family": "dipole layers between amorphous silica and largely crystalline hafnia", "design": {"dopant": "Y", "codopant": "W", "share": 75}, "added_cations_1e14_per_cm2": {"W": 5.44, "Y": 1.81}, "method": "Learned potentials made this structure. NEP89 quenched the two films, and PET-MAD relaxed them, and then, with every mass set to 25 u, melted the middle of the stack at 5000 K, held it at 3200 K for 4.5 ps, cooled it to 1400 K in 9 ps and then to 100 K, and relaxed it. r²SCAN at 500 eV (PAW, Γ point, dipole correction) then relaxed it for up to 12 steps, towards 0.12 eV/Å. Atoms tagged 0 stayed where the potentials put them, and those tagged 2 moved as one body. The undoped stacks' and crystalline oxides' values were calculated beforehand in the DFT code, with the same PAW files. A threshold shift is the vacuum step of a blank, which is the same stack with a layer of HfO₂, less this stack's.", "check_against_measurements": "This method missed its check: for six elements, differences between mean shifts were 0.32 V off, where 0.25 was allowed and predicting no change gives 0.44. That supports a large change's direction, and not its size. The other quantities are unchecked. No measured shift was compared for W. Measured with Y alone, in other stacks: −0.14 V for 0.1 nm of its oxide, and −0.22 V for 0.7 nm (Zheng et al., IEEE Transactions on Electron Devices, 2022).", "limits": "There is no silicon channel, gate metal or fixed charge, and the layer was put at the interface by hand. The potentials have no explicit long-range electrostatics. PET-MAD's energies favour large dipoles more than r²SCAN's do, so it probably exaggerates differences between layers. The slab's free faces can set its gap. The melt's height is fixed by an assumed volume for each oxide, which the added thickness mostly repeats.", "note": "This is one small glass. Its step scatters from glass to glass by 0.6 to 1.2 V, depending on the layer, so only the mean of many is a prediction. A state's shares are as the DFT code divides it among the atoms, and another division would give other shares.", "zero_of_the_shifts": "The blank only adds HfO₂ to HfO₂, which should shift nothing, yet its vacuum step lies 0.26 ± 0.05 V from that of the stack with no layer, for an unknown cause. So the zero of these shifts is unsure by about that much, and those from the blank were mostly more negative than the measured ones. This layer's mean shift is negative from the blank and positive from the stack with no layer, so the calculation doesn't show which way it moves a threshold.", "threshold_shift_of_all_cells_V": {"mean": -0.235, "standard_error": 0.076, "cells": 127, "mean_from_the_stack_with_no_layer": 0.027}, "r2SCAN": {"vacuum_step_hafnia_less_silica_eV": -1.6, "slab_gap_eV": 3.077, "highest_filled_state_shares": {"O": 0.94, "Si": 0.0, "Hf": 0.05, "W": 0.0, "Y": 0.0}, "lowest_empty_state_shares": {"O": 0.38, "Si": 0.0, "Hf": 0.02, "W": 0.59, "Y": 0.0}, "threshold_shift_V": 0.455, "largest_force_left_eV_per_angstrom": 0.312, "dopants": {"W": {"effective_coordination_number": 4.31, "oxygen_bond_angstrom": 1.825, "share_of_its_oxygens_on_Si": 0.09, "share_of_its_oxygens_on_Hf": 0.43}, "Y": {"effective_coordination_number": 4.67, "oxygen_bond_angstrom": 2.246, "share_of_its_oxygens_on_Si": 0.62, "share_of_its_oxygens_on_Hf": 0.12}}, "Si_O_Si_bridges": 45, "oxygens_on_one_Si": 6, "O_O_bonds": 0}, "structure_from_the_learned_potentials": {"cell_angstrom": [10.5, 10.5, 30.0], "elements": "O O O O O O O O O Si O O Si Si O Si Si Si O O O O O O O Si O O O O O Si O O O O O O O O O O Si Si Si O Si O O O Si O O O Si Si O O Si Si Si O Si O Si Si O O Si O Si Si O Hf O O Hf Hf Hf O O Hf Hf O O O O Hf O O O O Hf Hf Hf Hf Hf O O O O Hf Hf O O O Hf O Hf O O O Hf Hf O O Hf O O Hf O Hf O O O Hf Hf O O O O O O Hf O O O O O O O O O O O O O O O W O O O W Y O O O O O W Y O O W O O O O W O O W", "tags": "01101110110101000101001000100111001000011100110111111101000100000100111121112212122111121122111111222112222212221121222222121221111122122212111111111111111111111111111111111", "positions_angstrom": [[2.528, 2.356, 7.644], [2.99, 8.142, 10.732], [9.39, 0.37, 10.513], [9.384, 2.866, 5.371], [2.579, 2.412, 12.145], [4.806, 7.599, 15.378], [8.441, 6.795, 15.336], [5.701, 1.542, 8.029], [4.21, 2.04, 10.108], [1.727, 7.873, 9.803], [9.777, 0.232, 5.64], [0.943, 6.617, 10.477], [1.121, 2.605, 8.418], [9.341, 0.671, 12.135], [4.651, 5.591, 5.101], [5.046, 5.304, 8.255], [5.757, 1.38, 6.416], [9.827, 9.571, 9.676], [10.267, 6.33, 7.456], [7.378, 3.788, 12.783], [6.161, 8.542, 7.758], [0.676, 4.146, 8.261], [4.503, 8.316, 12.803], [8.3, 8.687, 6.089], [2.06, 7.514, 8.242], [2.782, 2.344, 6.025], [3.736, 0.044, 11.702], [6.246, 7.569, 5.315], [6.214, 5.723, 7.223], [9.178, 8.297, 10.414], [0.916, 9.272, 9.774], [10.36, 5.535, 10.958], [2.756, 3.814, 5.337], [6.211, 10.37, 5.942], [6.804, 2.337, 10.446], [10.495, 1.789, 7.576], [9.468, 9.701, 8.095], [2.093, 6.323, 5.932], [4.251, 1.66, 5.803], [5.363, 8.979, 10.265], [1.169, 2.226, 9.97], [7.114, 7.036, 10.004], [6.706, 8.83, 6.261], [8.045, 3.649, 5.957], [4.168, 9.02, 11.374], [5.26, 2.095, 12.525], [3.29, 5.213, 5.92], [7.432, 7.885, 12.535], [10.464, 1.86, 12.328], [4.779, 6.66, 9.091], [3.948, 1.653, 11.658], [5.531, 4.039, 9.078], [7.858, 1.24, 12.526], [9.199, 6.159, 11.963], [1.117, 7.121, 6.97], [6.832, 2.432, 12.1], [1.428, 1.684, 5.376], [7.371, 4.934, 5.129], [9.78, 4.975, 8.222], [1.09, 2.686, 11.53], [6.162, 5.963, 5.618], [6.855, 2.518, 5.98], [9.676, 9.382, 6.524], [8.59, 4.231, 7.397], [10.389, 1.69, 5.944], [5.905, 7.834, 9.239], [3.717, 4.89, 7.45], [0.492, 8.458, 6.279], [4.831, 8.867, 14.281], [9.35, 5.153, 9.742], [5.592, 2.455, 9.376], [8.149, 7.37, 11.238], [3.507, 9.186, 24.899], [3.339, 4.406, 19.487], [9.095, 3.416, 19.979], [1.522, 1.595, 15.494], [1.758, 2.785, 24.469], [1.758, 8.034, 24.466], [0.03, 4.691, 19.3], [7.01, 6.745, 24.835], [2.149, 3.72, 16.905], [3.507, 5.37, 23.368], [5.258, 8.033, 24.467], [2.206, 0.658, 19.138], [6.784, 2.833, 20.765], [5.308, 5.225, 19.634], [7.136, 5.725, 21.282], [0.011, 0.12, 23.368], [10.156, 4.519, 17.306], [4.572, 2.846, 18.599], [0.006, 3.935, 24.892], [5.257, 9.5, 23.079], [1.856, 1.659, 20.739], [5.2, 1.604, 20.742], [5.195, 6.88, 20.801], [8.319, 7.198, 17.332], [7.211, 4.438, 19.654], [6.756, 8.144, 20.512], [0.009, 6.746, 24.835], [3.509, 1.495, 24.841], [1.758, 4.249, 23.077], [7.148, 9.604, 19.084], [3.482, 9.68, 19.443], [8.76, 9.504, 23.075], [1.76, 1.523, 22.887], [8.761, 6.775, 22.881], [8.758, 2.783, 24.462], [0.009, 9.187, 24.893], [8.655, 1.592, 20.712], [7.005, 3.934, 24.888], [5.255, 1.521, 22.881], [7.009, 1.494, 24.832], [8.822, 7.246, 20.768], [1.671, 7.141, 20.814], [5.258, 6.772, 22.884], [8.832, 8.451, 19.094], [5.256, 2.784, 24.462], [8.757, 4.252, 23.074], [8.764, 1.524, 22.879], [0.007, 5.369, 23.367], [1.76, 6.771, 22.884], [7.008, 0.118, 23.366], [10.482, 0.866, 21.132], [3.508, 3.936, 24.895], [0.615, 4.263, 11.61], [7.007, 5.369, 23.367], [3.508, 0.118, 23.372], [10.438, 5.667, 21.131], [4.657, 7.807, 18.595], [3.482, 9.894, 14.578], [1.45, 3.352, 19.727], [3.527, 0.323, 21.26], [1.761, 9.498, 23.075], [8.759, 8.036, 24.463], [7.09, 0.315, 21.176], [3.508, 6.744, 24.839], [0.008, 1.494, 24.839], [5.256, 4.25, 23.072], [3.525, 8.159, 20.87], [7.008, 9.185, 24.892], [3.389, 5.614, 21.212], [7.055, 3.442, 17.879], [5.281, 0.123, 19.272], [0.026, 8.177, 21.167], [8.275, 0.837, 18.762], [3.634, 2.886, 20.904], [3.983, 5.329, 17.497], [1.696, 8.494, 19.058], [8.65, 5.907, 19.07], [8.571, 1.431, 16.774], [8.944, 10.465, 15.948], [3.232, 9.684, 17.323], [1.091, 9.661, 16.157], [4.8, 6.812, 17.084], [8.659, 4.814, 14.114], [10.406, 7.369, 17.156], [6.469, 6.177, 17.239], [0.256, 4.136, 14.696], [1.767, 5.84, 19.199], [5.435, 3.761, 15.723], [0.609, 3.318, 16.262], [8.134, 8.914, 14.262], [2.639, 7.209, 16.594], [9.599, 9.912, 13.064], [2.76, 0.34, 15.939], [4.052, 1.489, 16.36], [10.26, 1.943, 17.408], [6.632, 1.203, 16.708], [8.613, 2.746, 15.556], [1.425, 8.261, 17.261], [7.075, 8.746, 17.294], [6.151, 9.681, 14.475], [5.566, 2.682, 17.04]]}, "structure_after_r2SCAN": {"cell_angstrom": [10.5, 10.5, 30.0], "elements": "O O O O O O O O O Si O O Si Si O Si Si Si O O O O O O O Si O O O O O Si O O O O O O O O O O Si Si Si O Si O O O Si O O O Si Si O O Si Si Si O Si O Si Si O O Si O Si Si O Hf O O Hf Hf Hf O O Hf Hf O O O O Hf O O O O Hf Hf Hf Hf Hf O O O O Hf Hf O O O Hf O Hf O O O Hf Hf O O Hf O O Hf O Hf O O O Hf Hf O O O O O O Hf O O O O O O O O O O O O O O O W O O O W Y O O O O O W Y O O W O O O O W O O W", "tags": "01101110110101000101001000100111001000011100110111111101000100000100111121112212122111121122111111222112222212221121222222121221111122122212111111111111111111111111111111111", "positions_angstrom": [[2.528, 2.356, 7.644], [3.002, 8.217, 10.613], [9.35, 0.509, 10.448], [9.384, 2.866, 5.371], [2.58, 2.427, 12.146], [4.284, 8.02, 15.344], [7.766, 7.347, 15.246], [5.701, 1.542, 8.029], [4.184, 2.142, 10.074], [1.7, 7.927, 9.769], [9.777, 0.232, 5.64], [0.94, 6.671, 10.457], [1.121, 2.605, 8.418], [9.305, 0.799, 12.073], [4.651, 5.591, 5.101], [5.046, 5.304, 8.255], [5.757, 1.38, 6.416], [9.789, 9.667, 9.678], [10.267, 6.33, 7.456], [7.179, 4.018, 12.593], [6.161, 8.542, 7.758], [0.676, 4.146, 8.261], [4.287, 8.411, 12.784], [8.3, 8.687, 6.089], [2.06, 7.514, 8.242], [2.782, 2.344, 6.025], [3.763, 0.109, 11.576], [6.246, 7.569, 5.315], [6.214, 5.723, 7.223], [9.071, 8.47, 10.486], [0.862, 9.307, 9.793], [10.414, 5.542, 10.927], [2.756, 3.814, 5.337], [6.211, 10.37, 5.942], [6.788, 2.318, 10.419], [10.495, 1.789, 7.576], [9.468, 9.701, 8.095], [2.093, 6.323, 5.932], [4.251, 1.66, 5.803], [5.433, 8.937, 10.313], [1.181, 2.214, 9.965], [7.169, 7.015, 9.912], [6.706, 8.83, 6.261], [8.045, 3.649, 5.957], [4.148, 9.07, 11.307], [5.24, 2.149, 12.494], [3.29, 5.213, 5.92], [7.366, 7.569, 12.553], [10.481, 1.902, 12.312], [4.788, 6.653, 9.108], [3.948, 1.716, 11.612], [5.572, 4.055, 9.063], [7.859, 1.424, 12.542], [9.255, 6.232, 11.877], [1.117, 7.121, 6.97], [6.781, 2.556, 12.051], [1.428, 1.684, 5.376], [7.371, 4.934, 5.129], [9.78, 4.975, 8.222], [1.11, 2.71, 11.509], [6.162, 5.963, 5.618], [6.855, 2.518, 5.98], [9.676, 9.382, 6.524], [8.59, 4.231, 7.397], [10.389, 1.69, 5.944], [5.918, 7.82, 9.221], [3.717, 4.89, 7.45], [0.492, 8.458, 6.279], [4.407, 9.215, 14.185], [9.367, 5.145, 9.746], [5.589, 2.476, 9.35], [8.148, 7.366, 11.165], [2.75, 9.808, 24.662], [2.621, 4.942, 19.218], [8.363, 4.008, 19.791], [0.993, 2.033, 15.197], [1.0, 3.407, 24.231], [1.001, 8.656, 24.229], [-0.676, 5.23, 19.071], [6.252, 7.367, 24.598], [1.436, 4.221, 16.624], [2.75, 5.992, 23.131], [4.501, 8.656, 24.23], [1.378, 1.119, 18.938], [6.027, 3.427, 20.463], [4.557, 5.737, 19.473], [6.423, 6.294, 21.012], [-0.746, 0.743, 23.13], [9.397, 4.773, 17.128], [3.855, 3.355, 18.339], [-0.752, 4.558, 24.655], [4.499, 10.123, 22.842], [1.092, 2.202, 20.495], [4.445, 2.201, 20.495], [4.423, 7.449, 20.579], [7.642, 7.771, 17.202], [6.493, 5.04, 19.335], [6.029, 8.738, 20.39], [-0.749, 7.368, 24.598], [2.752, 2.118, 24.604], [1.001, 4.872, 22.84], [6.318, 10.152, 18.961], [2.701, 10.204, 19.255], [8.003, 10.127, 22.838], [1.003, 2.145, 22.65], [8.004, 7.398, 22.644], [8.001, 3.405, 24.224], [-0.748, 9.81, 24.655], [7.896, 2.195, 20.488], [6.248, 4.556, 24.651], [4.497, 2.144, 22.644], [6.252, 2.117, 24.595], [8.108, 7.82, 20.549], [0.955, 7.686, 20.556], [4.5, 7.395, 22.646], [8.035, 9.049, 18.844], [4.499, 3.406, 24.225], [8.0, 4.875, 22.836], [8.006, 2.147, 22.642], [-0.75, 5.992, 23.129], [1.003, 7.394, 22.646], [6.251, 0.74, 23.129], [9.721, 1.459, 20.935], [2.751, 4.559, 24.657], [0.696, 4.295, 11.56], [6.25, 5.992, 23.129], [2.751, 0.741, 23.135], [9.732, 6.234, 20.915], [3.868, 8.261, 18.582], [3.06, 10.235, 14.336], [0.719, 3.859, 19.443], [2.777, 0.923, 21.026], [1.004, 10.12, 22.838], [8.002, 8.658, 24.226], [6.308, 0.909, 20.935], [2.75, 7.367, 24.601], [-0.749, 2.117, 24.601], [4.498, 4.873, 22.835], [2.761, 8.76, 20.76], [6.251, 9.808, 24.655], [2.631, 6.2, 20.966], [6.395, 3.783, 17.7], [4.495, 0.684, 19.039], [-0.7, 8.75, 20.875], [7.63, 1.286, 18.636], [2.879, 3.47, 20.648], [3.43, 5.971, 17.255], [1.066, 8.93, 18.798], [8.041, 6.481, 18.86], [7.95, 1.574, 16.622], [8.23, 10.443, 15.992], [2.508, 10.134, 17.098], [0.519, 10.063, 15.724], [4.435, 7.382, 17.069], [8.059, 5.54, 13.777], [9.715, 7.872, 17.002], [5.993, 6.443, 17.305], [-0.548, 4.514, 14.524], [1.056, 6.337, 18.94], [4.843, 4.034, 15.512], [-0.086, 3.67, 16.046], [7.756, 9.254, 14.006], [1.849, 7.624, 16.237], [9.453, 9.974, 12.933], [2.155, 0.709, 15.612], [3.447, 1.817, 16.16], [9.664, 2.178, 17.112], [5.996, 1.443, 16.676], [7.924, 2.725, 15.312], [0.774, 8.729, 16.964], [5.954, 8.948, 17.332], [5.763, 9.99, 14.291], [4.942, 3.009, 16.868]]}, "run_times": ["melt and quench of 2 cells with the learned potential PET-MAD, 64 runs (173 atoms): 2,105 to 6,368 s each on 4 vCPUs (AMD EPYC, Intel Xeon).", "r²SCAN relaxation, 128 runs (173 atoms): 142 to 796 s each on 16 vCPUs (AMD EPYC, Intel Xeon).", "HSE06 single point, 4 runs (173 atoms): 520 to 941 s each on 16 vCPUs (AMD EPYC, Intel Xeon)."]}